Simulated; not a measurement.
{"material": "amorphous Si₂N₂O", "defect": "interstitial N", "method": "These results are calculated by density functional theory, in the hybrid HSE06 unless a key names another functional. The film is modelled by 6 periodic cells, with no surface, which were chosen from 32 for a low energy, a wide gap and few dangling bonds. First the learned potential PET-MAD-S 1.6 quenched 1 from the melt at about 60 K/ps, with springs to keep hot anions from pairing; learned NEP potentials quenched 5 from the melt at about 4 K/ps and a chosen density, with springs against gas molecules, and the learned PET-MAD-S 1.6 annealed those. r²SCAN then aged each by keeping whichever of over 100 local disturbances lowered it, and r²SCAN+rVV10 relaxed it to zero stress. Plain r²SCAN then relaxed its atoms once more. Each site is a random hollow of a cell. The film only relaxes about the defect, and isn't melted or annealed with it. The search can move the defect by a bond or more, and to another place at each charge. Our plane-wave PAW DFT code relaxed each charge at fixed volume and spin, first in r²SCAN (500 eV) from distorted starts and from the neighbouring charges' structures, and then in HSE06 (450 eV) from the best of those, at the k-point (¼, ¼, ¼), with Γ too for the band edges. Spin–orbit coupling and zero-point motion are left out. Charged cells have Kumagai and Oba's correction, and vertical levels that of Gake et al., both in our own code, with the film's dielectric constants from perturbation theory in r²SCAN, at Γ in one to three of its cells.", "known_error": "In our tests, mostly on vacancies, H and main-group guests in oxides and nitrides, a site's thermodynamic level in HSE06 moved by 0.05 eV in VASP at the same structures (root mean square), by 0.2 in a cell four times as large, and by 0.2 with 60% more starts, which moved a mean of six sites by 0.1. Most hardly moved, and a few by 1 eV or more. Those starts moved HSE06's vertical levels by 0.4 eV, and formation energies in both HSE06 and r²SCAN by 0.2, apart from two sites in Si₃N₄. Where we compared them, HSE06's gaps of such cells lay from about 1.5 eV under measured ones (SiO₂ and AlN) to about 1 over (Nb₂O₅), so whether a level near an edge is in a real film's gap isn't settled.", "check_against_measurements": "We found no measured level of an identified defect in an amorphous nitride. In HSE06, eleven vertical levels in amorphous oxides were 0.9 eV from measured absorption, photoemission and detrapping energies (root mean square), which misses our bar of 0.6, though an absorption also has the attraction that these leave out. The error in a change was 1.2 eV, against 2.1 for predicting none. HSE06's thermodynamic levels in two silicate glasses failed against redox potentials in melts: under 80% of pairs were in order, and changes were worse than predicting none. A melt compensates each charge and these cells don't, and the errors follow the defect's charge, by about 1 eV for each unit.", "definitions": "A level is the Fermi level at which two relaxed charges are equal in energy, whatever barrier lies between them. A vertical level keeps the atoms of its first charge, and has no attraction between electron and hole. Each method's edges are its own highest filled and lowest empty levels of the same cell with nothing added. They can be tail states, and they and the film's own traps can lie on the miscoordinated atoms that a fast quench leaves. U is the level at which a charge gains an electron less that at which it loses one. It is given only at sites where every carrier is on or beside the defect, so its mean needn't be the difference of the mean levels. A carrier counts as spread if under about half of it lies in a sphere of 15 atoms' volume. So small a cell can't hold a shallow, hydrogen-like state. A state with no unpaired electron is spin-restricted. Each method has its own state of each charge, which is the lowest that it found, except that one with a spread carrier has to be 0.7 eV lower to count, and one with a carrier trapped elsewhere 0.5 eV. Charges that weren't tried can be lower, as the film itself can trap further carriers. A bond is any contact within 0.45 Å of the covalent radii's sum that no third atom bridges at over 80°. Formation energies have the Fermi level at the method's own valence edge, and exchange atoms with N₂ molecules. They leave out what the glass itself gained, where undoing the defect shows a gain. An atom's spin or share is that in its Voronoi cell.", "charges_tried": ["+1", "0", "−1", "−2"], "charges_left_out_as_too_large_for_the_cell": ["−3"], "site": "5 of 6", "place_angstrom": [5.25, 5.62, 3.43], "the_host_cells_atoms_by_number_of_bonds_in_r2scan": {"N": {"2": 1, "3": 41, "4": 2}, "O": {"2": 22}, "Si": {"4": 43, "5": 1}}, "structure_before_relaxing_made_from_the_r2scan_host": {"lattice_angstrom": [[11.337, 0.254, -0.166], [0.25, 10.984, -0.148], [-0.163, -0.148, 10.613]], "positions_angstrom": {"N1": [8.77, 9.13, 2.86], "N2": [8.17, 6.69, 4.06], "N3": [2.21, 6.44, 2.21], "N4": [10.74, 3.15, 1.56], "N5": [10.92, 9.67, 0.27], "N6": [0.51, 2.91, 10.1], "N7": [9.17, 7.46, 9.51], "N8": [11.46, 5.09, 3.51], "N9": [9.17, 4.62, 10.14], "N10": [5.64, 9.97, 2.73], "N11": [2.77, 4.83, 10.33], "N12": [8.68, 7.69, 6.68], "N13": [3.48, 1.18, 2.65], "N14": [6.34, 8.63, 5.38], "N15": [10.79, 10.63, 2.88], "N16": [7.32, 0.22, 6.13], "N17": [9.13, 4.55, 5.44], "N18": [8.39, 0.29, 0.86], "N19": [7.36, 4.24, 8.06], "N20": [2.13, 9.41, 2.17], "N21": [6.39, 2.25, 1.66], "N22": [6.63, 4.73, 0.22], "N23": [3.69, 10.61, 0.24], "N24": [2.83, 3.4, 8.26], "N25": [6.66, 5.74, 5.85], "N26": [4.66, 9.15, 8.93], "N27": [-0.02, 8.02, 7.86], "N28": [7.24, 9.33, 8.19], "N29": [7.6, 2.59, 5.81], "N30": [10.2, 1.32, 5.37], "N31": [10.31, 1.21, 9.96], "N32": [4.44, 4.2, 2.03], "N33": [9.78, 2.94, 7.61], "N34": [3.45, 2.3, 0.21], "N35": [5.73, 0.41, 10.11], "N36": [-0.3, 5.66, 1.09], "N37": [4.19, 8.08, 0.94], "N38": [4.15, 10.43, 4.59], "N39": [1.0, 0.55, 1.45], "N40": [5.65, 1.64, 4.31], "N41": [7.08, 4.03, 3.27], "N42": [8.21, 1.09, 3.54], "N43": [3.41, 0.74, 8.56], "N44": [2.04, 3.66, 2.07], "O45": [8.64, 6.83, 1.38], "O46": [0.62, 1.98, 3.82], "O47": [2.84, 9.79, 6.75], "O48": [6.75, 6.8, 8.35], "O49": [4.02, 7.91, 3.65], "O50": [6.67, 9.06, 0.22], "O51": [5.06, 2.29, 6.97], "O52": [0.52, 1.46, 7.72], "O53": [2.27, 8.54, 9.3], "O54": [2.73, 1.44, 6.12], "O55": [5.36, 10.58, 6.89], "O56": [0.43, 7.13, 10.02], "O57": [11.25, 7.84, 2.88], "O58": [0.29, 3.57, 5.98], "O59": [11.05, 6.5, 5.73], "O60": [10.46, 8.98, 5.14], "O61": [1.41, 10.69, 4.75], "O62": [4.72, 5.31, 7.98], "O63": [9.66, 9.9, 8.8], "O64": [2.25, 6.2, 8.05], "O65": [7.69, 2.3, 9.94], "O66": [6.42, 7.59, 2.35], "Si67": [3.5, 2.73, 1.89], "Si68": [10.39, 7.86, 6.36], "Si69": [8.01, 7.57, 2.63], "Si70": [0.58, 3.35, 2.93], "Si71": [7.11, 1.43, 0.35], "Si72": [10.76, 5.04, 5.11], "Si73": [2.3, 3.22, 9.9], "Si74": [8.93, 10.81, 2.35], "Si75": [6.29, 5.47, 7.53], "Si76": [9.74, 10.73, 10.17], "Si77": [7.59, 3.95, 9.79], "Si78": [2.58, -0.01, 1.77], "Si79": [4.69, 0.44, 3.59], "Si80": [3.08, 7.94, 2.29], "Si81": [6.16, 4.05, 1.64], "Si82": [10.33, 8.99, 3.55], "Si83": [6.17, 1.63, 5.98], "Si84": [8.44, 3.68, 6.85], "Si85": [0.15, 1.75, 0.7], "Si86": [1.32, 7.36, 8.69], "Si87": [10.75, 4.36, 0.34], "Si88": [8.49, 1.17, 5.27], "Si89": [0.49, 6.15, 2.53], "Si90": [9.52, 6.41, 0.11], "Si91": [6.78, 9.85, 6.6], "Si92": [10.94, 2.48, 6.42], "Si93": [6.19, 9.74, 9.46], "Si94": [2.82, 10.85, 5.51], "Si95": [10.83, 2.22, 8.73], "Si96": [7.42, 7.27, 5.51], "Si97": [6.92, 2.29, 3.3], "Si98": [4.01, 0.77, 10.15], "Si99": [7.69, 5.04, 4.53], "Si100": [-0.05, 0.58, 4.32], "Si101": [3.54, 8.89, 10.19], "Si102": [3.5, 2.04, 7.45], "Si103": [8.02, 7.8, 8.29], "Si104": [5.09, 9.05, 4.19], "Si105": [0.59, 9.96, 1.65], "Si106": [10.56, 8.5, 9.36], "Si107": [3.0, 5.06, 1.48], "Si108": [4.04, 10.19, 7.76], "Si109": [3.27, 5.05, 8.63], "Si110": [5.71, 8.76, 1.49], "N111": [5.25, 5.62, 3.43]}}, "gap_in_hse06_ev": 4.71, "gap_in_r2scan_ev": 3.81, "levels": [{"charges": "+1/0", "above_valence_edge_in_hse06_ev": 1.3, "below_conduction_edge_in_hse06_ev": 3.42, "above_valence_edge_in_r2scan_ev": 0.69}, {"charges": "0/−1", "above_valence_edge_in_hse06_ev": 1.88, "below_conduction_edge_in_hse06_ev": 2.83, "above_valence_edge_in_r2scan_ev": 1.28}, {"charges": "−1/−2", "above_valence_edge_in_hse06_ev": 3.87, "below_conduction_edge_in_hse06_ev": 0.84, "above_valence_edge_in_r2scan_ev": 3.0}], "vertical_levels": [{"from_charge": "+1", "to_charge": "0", "above_valence_edge_in_hse06_ev": 2.62, "below_conduction_edge_in_hse06_ev": 2.09}, {"from_charge": "0", "to_charge": "+1", "above_valence_edge_in_hse06_ev": 0.05, "below_conduction_edge_in_hse06_ev": 4.66}, {"from_charge": "0", "to_charge": "−1", "above_valence_edge_in_hse06_ev": 4.38, "below_conduction_edge_in_hse06_ev": 0.34}, {"from_charge": "−2", "to_charge": "−1", "above_valence_edge_in_hse06_ev": 0.55, "below_conduction_edge_in_hse06_ev": 4.16}], "u_by_charge_in_hse06_ev": {"0": 0.59, "−1": 1.99}, "states_in_hse06": [{"charge": "+1", "unpaired_electrons": 0, "carriers": "on or beside the defect", "lowest_of_the_charges_tried_at_fermi_levels": "below 1.30 eV", "formation_energy_in_hse06_ev": 1.13, "formation_energy_in_r2scan_ev": 1.63, "correction_included_in_hse06_ev": 0.34, "bonds_of_the_added_N": "N at 1.23, Si at 1.84, Si at 1.88 Å", "N_atoms_that_moved_over_1.2_angstrom_and_may_have_moved_the_defect": 1, "new_bonds_between_anions": ["N32–N111 at 1.23 Å"], "other_minima": [{"uncorrected_energy_over_this_in_hse06_ev": 0.94, "unpaired_electrons": 2}], "unpaired_electrons_tried_in_either_method": [0, 2], "starts": {"HSE06": 4, "r²SCAN": 23}, "largest_force_ev_per_angstrom": 0.028, "relaxed_positions_of_atoms_that_moved_over_0.15_angstrom": {"N3": [2.02, 6.58, 2.17], "N21": [6.59, 2.19, 1.7], "N22": [6.77, 4.67, 0.25], "N32": [4.35, 5.18, 1.81], "N41": [7.24, 3.97, 3.31], "Si81": [6.56, 3.94, 1.67], "Si107": [2.65, 5.26, 1.32], "N111": [4.76, 4.04, 2.03]}}, {"charge": "0", "unpaired_electrons": 1, "carriers": "on or beside the defect", "lowest_of_the_charges_tried_at_fermi_levels": "above 1.30 eV and below 1.88 eV", "formation_energy_in_hse06_ev": 2.42, "formation_energy_in_r2scan_ev": 2.31, "bonds_of_the_added_N": "N at 1.35, Si at 1.75, Si at 1.75 Å", "N_atoms_that_moved_over_1.2_angstrom_and_may_have_moved_the_defect": 1, "new_bonds_between_anions": ["N32–N111 at 1.35 Å"], "atoms_with_most_spin": [{"atom": "N32", "spin": 0.61, "from_the_added_atom_angstrom": 1.4, "bonds": "N at 1.35, Si at 1.71 Å"}, {"atom": "N111", "spin": 0.26}], "unpaired_electrons_tried_in_either_method": [1, 3], "starts": {"HSE06": 3, "r²SCAN": 33}, "largest_force_ev_per_angstrom": 0.016, "relaxed_positions_of_atoms_that_moved_over_0.15_angstrom": {"N3": [2.01, 6.59, 2.14], "N21": [6.57, 2.16, 1.69], "N32": [4.35, 5.22, 2.08], "N41": [7.25, 3.97, 3.29], "Si81": [6.4, 3.92, 1.67], "Si107": [2.78, 5.27, 1.4], "N111": [4.73, 3.93, 2.16]}}, {"charge": "−1", "unpaired_electrons": 0, "carriers": "on or beside the defect", "lowest_of_the_charges_tried_at_fermi_levels": "above 1.88 eV and below 3.87 eV", "formation_energy_in_hse06_ev": 4.31, "formation_energy_in_r2scan_ev": 3.6, "correction_included_in_hse06_ev": 0.14, "bonds_of_the_added_N": "Si at 1.69, Si at 1.74, Si at 1.80 Å", "N_atoms_that_moved_over_1.2_angstrom_and_may_have_moved_the_defect": 2, "new_bonds_between_anions": ["N29–N41 at 1.44 Å"], "other_minima": [{"uncorrected_energy_over_this_in_hse06_ev": 1.26, "unpaired_electrons": 0}], "unpaired_electrons_tried_in_either_method": [0, 2], "starts": {"HSE06": 4, "r²SCAN": 33}, "largest_force_ev_per_angstrom": 0.008, "relaxed_positions_of_atoms_that_moved_over_0.15_angstrom": {"N1": [8.69, 9.26, 2.73], "N2": [8.43, 6.99, 4.05], "N10": [5.52, 9.84, 2.76], "N15": [10.84, 10.95, 2.69], "N16": [7.45, 0.18, 6.27], "N21": [6.54, 2.42, 1.81], "N22": [6.52, 4.72, 0.1], "N38": [4.03, 10.3, 4.62], "N39": [1.09, 0.57, 1.33], "N40": [5.62, 1.3, 4.41], "N41": [7.15, 3.24, 4.59], "O45": [8.54, 6.81, 1.27], "O55": [5.45, 10.69, 6.83], "O57": [11.01, 7.7, 2.9], "O60": [10.28, 8.84, 5.05], "O66": [6.26, 7.44, 2.37], "Si69": [7.62, 6.62, 2.54], "Si74": [9.1, 10.79, 2.37], "Si79": [4.58, 0.28, 3.62], "Si82": [9.64, 8.3, 3.63], "Si83": [6.1, 1.37, 6.08], "Si88": [8.54, 1.03, 5.26], "Si97": [6.86, 2.02, 3.42], "Si99": [7.59, 4.86, 4.54], "N111": [7.15, 5.03, 2.87]}}, {"charge": "−2", "unpaired_electrons": 1, "carriers": "on or beside the defect", "lowest_of_the_charges_tried_at_fermi_levels": "above 3.87 eV", "formation_energy_in_hse06_ev": 8.18, "formation_energy_in_r2scan_ev": 6.6, "correction_included_in_hse06_ev": 0.75, "bonds_of_the_added_N": "Si at 1.68, Si at 1.76, Si at 1.81 Å", "N_atoms_that_moved_over_1.2_angstrom_and_may_have_moved_the_defect": 2, "atoms_with_most_spin": [{"atom": "N41", "spin": 0.66, "from_the_added_atom_angstrom": 2.4, "bonds": "Si at 1.66, Si at 1.69 Å"}, {"atom": "N29", "spin": 0.21, "from_the_added_atom_angstrom": 4.2, "bonds": "Si at 1.70, Si at 1.74, Si at 1.75 Å"}], "unpaired_electrons_tried_in_either_method": [1], "starts": {"HSE06": 1, "r²SCAN": 29}, "largest_force_ev_per_angstrom": 0.027, "relaxed_positions_of_atoms_that_moved_over_0.15_angstrom": {"N1": [8.69, 9.37, 2.78], "N2": [8.46, 7.06, 4.02], "N10": [5.48, 9.79, 2.75], "N15": [10.85, 11.0, 2.69], "N16": [7.46, 0.01, 6.15], "N17": [9.03, 4.46, 5.37], "N21": [6.5, 2.4, 1.79], "N22": [6.51, 4.73, 0.09], "N29": [7.62, 2.33, 6.07], "N38": [4.0, 10.25, 4.61], "N39": [1.11, 0.57, 1.32], "N40": [5.66, 1.16, 4.44], "N41": [6.53, 3.41, 4.4], "O45": [8.57, 6.89, 1.26], "O49": [3.92, 7.77, 3.66], "O57": [10.99, 7.73, 2.86], "O59": [10.94, 6.42, 5.82], "O60": [10.33, 8.84, 5.05], "O66": [6.27, 7.41, 2.35], "Si69": [7.67, 6.64, 2.54], "Si74": [9.1, 10.9, 2.39], "Si79": [4.58, 0.23, 3.63], "Si82": [9.63, 8.36, 3.63], "Si83": [6.18, 1.35, 6.09], "Si97": [6.79, 2.04, 3.45], "Si99": [7.48, 4.76, 4.53], "Si104": [4.99, 8.9, 4.22], "N111": [7.25, 5.04, 2.81]}}]}